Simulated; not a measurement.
{"formula": "Tm4Os7Ge6", "space_group": "Im-3m", "property": "Bader charges", "method": {"name": "r²SCAN, with Bader's analysis of the density", "program": "our DFT code", "known_error": "In our tests on ten compounds of lanthanides with 4f in the core, our DFT code's charge on the lanthanide was 0.03 to 0.08 e higher than VASP's, and no other element's differed by more."}, "notes": ["Sites are numbered by element in the order of the structure's list, and are given only where an element's atoms differ by 0.05 e or more.", "A Bader charge is not an oxidation state: in a salt it's usually smaller, and in an alloy it also counts how the atoms share the space.", "Our own script averages the atoms' charges, and gives any maximum of the density on a bond between two like atoms of a non-metal or metalloid to those atoms.", "Electrons between the atoms, as in an electride, count as an atom's unless the density has a maximum there.", "The values leave out spin–orbit coupling.", "The remaining notes are on the crystal's structure and ground state.", "Tm is calculated as trivalent, with its 4f electrons held in the core, so their moment and levels are left out. Its PAW file is pslibrary's, regenerated with an added f projector that was set by agreement with VASP.", "The ground state's values with spin–orbit coupling are our DFT code's without it, plus the changes that VASP finds in r²SCAN, since our DFT code can't add it with our PAW files that hold 4f electrons in the core.", "r²SCAN can give a metal moments that are too large, or that the real one lacks, and can choose the wrong order."], "structure": {"cell": {"a": 8.27}, "sites": [["Tm", "8c", 0.25, 0.25, 0.25], ["Os", "2a", 0, 0, 0], ["Os", "12d", 0.25, 0, 0.5], ["Ge", "12e", 0.3109, 0, 0]], "relaxed_in": "r²SCAN", "starting_structure": "a calculated one from the Materials Project"}, "values": {"mean_charges_e": {"Tm": 1.66, "Os": -0.75, "Ge": -0.23}, "charges_of_unlike_sites_e": {"Os1": -0.8, "Os2": -0.74}, "mean_basin_volumes_Å3": {"Tm": 13.2, "Os": 19.3, "Ge": 15.9}}, "ground_state": {"method": "r²SCAN", "program": "our DFT code", "energy_above_hull_meV_per_atom": 8, "magnetic_order_without_4f_moments": "ferromagnetic", "kind_of_order_is_decided_in_this_method": false}, "run_times": {"this_property": ["Our DFT code, r²SCAN single point with Bader charges (17 atoms, 7×7×7 k-mesh, spin-polarised): 32 s on 16 vCPUs (AMD EPYC)."]}}